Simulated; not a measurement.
{"formula": "Li4PaHf3S8", "space_group": "R-3m", "property": "Bader charges", "method": {"name": "r²SCAN, with Bader's analysis of the density", "program": "our DFT code", "known_error": "In our tests on over 100 crystals, our DFT code's and VASP's mean charges of an element differed by 0.01 e in the median, and by about 0.3 e at most, in perchlorates, where our DFT code's match a calculation with all the electrons."}, "notes": ["A Bader charge is not an oxidation state: in a salt it's usually smaller, and in an alloy it also counts how the atoms share the space.", "Our own script averages the atoms' charges, and gives any maximum of the density on a bond between two like atoms of a non-metal or metalloid to those atoms.", "Electrons between the atoms, as in an electride, count as an atom's unless the density has a maximum there.", "The values leave out spin–orbit coupling.", "The remaining notes are on the crystal's structure and ground state.", "Few compounds of Pa have been made, so a missing competing phase is likelier than usual.", "A partly filled 5f shell has several states in r²SCAN, and a calculation can end in one that is up to 0.1 eV per atom above the lowest, with another gap and another ranking of the magnetic orders. In our tests, r²SCAN's volumes for metals with moments on uranium, plutonium or americium ran from 6% too small to 15% too large.", "The ground state's moments on protactinium are the spins alone, without the orbital moments that spin–orbit coupling brings. The real moments on protactinium, and their order, may be quite different, and in many such metals they vanish.", "DFT can miss strong correlation in the 5f bands of protactinium, so the real states at the Fermi level may be quite different.", "r²SCAN can give a metal moments that are too large, or that the real one lacks, and can choose the wrong order."], "structure": {"cell": {"a": 7.264, "c": 18.937}, "sites": [["Li", "3a", 0, 0, 0], ["Li", "9e", 0.5, 0, 0], ["Pa", "3b", 0, 0, 0.5], ["Hf", "9d", 0.5, 0, 0.5], ["S", "6c", 0, 0, 0.2469], ["S", "18h", 0.1596, 0.8404, 0.0823]], "relaxed_in": "r²SCAN", "starting_structure": "a calculated one from the Alexandria database"}, "values": {"mean_charges_e": {"Li": 0.91, "Pa": 1.99, "Hf": 1.93, "S": -1.43}, "mean_basin_volumes_Å3": {"Li": 3.6, "Pa": 19.3, "Hf": 13.4, "S": 26.8}}, "ground_state": {"method": "r²SCAN", "program": "our DFT code", "energy_above_hull_meV_per_atom": 50, "magnetic_order": "antiferromagnetic"}, "run_times": {"this_property": ["Our DFT code, r²SCAN single point with Bader charges (32 atoms, 400 k-points, spin-polarised): 2.9 min on 16 vCPUs (Intel Xeon)."]}}